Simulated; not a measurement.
{"formula": "PbCu2F6", "space_group": "C2/m", "property": "relaxed structure and formation energy", "method": {"name": "r²SCAN+U (U = 3 eV on Cu)", "program": "dft", "known_error": "On oxides, oxysalts and halides of mono- and divalent Cu in our tests, each left out of the fit of its elements' energies, it missed measured formation enthalpies by 0.02 eV per atom on average. Its competing phases and elements may have used any of our builds. Put on one zero, their energies agreed within 0.13 meV per atom in nine of ten, but about one magnetic run in fifty ended in another state."}, "notes": ["A learned potential took the relaxation's first steps, and DFT finished it. No distortion of lower symmetry was looked for, except any that an order of spins or orbitals brings, so the crystal may be unstable against one.", "The values with spin–orbit coupling rest on a further run, with no atom moved and the spins started along c. All the others leave it out. In our tests on four compounds of Pb, formation energies lay 0.12 eV per atom below measured enthalpies on average without the coupling, and 0.03 below with it.", "The hull is built from a list of measured and predicted phases of these elements, in the same method. Most of those were relaxed by a learned potential and then loosely by DFT, which in a few left the potential's cell as it was.", "The energies of the metals with a U, and of O₂, F₂ and Cl₂, each have a shift that is fitted to measured formation enthalpies.", "A label such as F1 counts that element's sites, in the structure's order.", "The formation energy is relative to fcc Pb, Cu's fitted energy and F₂'s fitted energy.", "In our tests on five chlorides and bromides, the gap in r²SCAN with a U was up to 1.5 eV too narrow. We have tested no fluoride, whose gap may be several eV too narrow.", "r²SCAN+U can choose the wrong magnetic order, or give one to a crystal that really has none.", "Where Cu is beyond divalent, the gap and the moments can be false: r²SCAN with a U gave both to LaCuO₃, whose films are paramagnetic metals (Wang et al., arXiv:2504.07369, 2025).", "With a U, an order of the d orbitals can distort a crystal far more than it really does."], "caution": "Some of these results are doubtful; see the notes after them.", "structure": {"cell": {"a": 5.634, "b": 8.828, "c": 5.254, "beta": 93.83}, "sites": [["Pb", "2a", 0, 0, 0], ["Cu", "4h", 0, 0.332, 0.5], ["F", "4i", 0.372, 0, 0.2915], ["F", "8j", 0.1638, 0.1862, 0.7136]], "relaxed_in": "r²SCAN+U (U = 3 eV on Cu)", "before_relaxation": {"source": "a calculated one from the Alexandria database", "space_group": "P-31m", "cell": {"a": 5.442, "c": 5.165}, "sites": [["Pb", "1a", 0, 0, 0], ["Cu", "2d", "1/3", "2/3", 0.5], ["F", "6k", 0.3669, 0, 0.2884]]}}, "values": {"formation_energy_eV_per_atom": -2.092, "energy_above_hull_meV_per_atom": 26, "band_gap_eV": 2.67, "gap_is_direct": false, "least_direct_gap_eV": 2.71, "density_g_per_cm3": 5.71, "volume_Å3_per_atom": 14.49, "magnetic_order": "antiferromagnetic", "kind_of_order_is_decided_in_this_method": true, "net_moment_μB_per_formula_unit": 0.0, "formation_energy_with_spin_orbit_eV_per_atom": -2.049, "band_gap_with_spin_orbit_eV": 2.65, "dimensions_of_bonding": 3, "is_polar": false, "nearest_neighbours_Å": {"Cu–F": 1.91, "Pb–F": 2.45}, "neighbours": {"Pb": "6 F (4 at 2.45 and 2 at 2.51 Å) [PbF₆ octahedron, angles 84 to 96°]", "Cu": "6 F (2 at 1.91, 2 at 1.95 and 2 at 2.27 Å) [CuF₆ octahedron, uneven bonds, angles 81 to 95°]", "F1": "2 Cu at 1.95 Å (99° apart) and 1 Pb at 2.51 Å", "F2": "2 Cu at 1.91 and 2.27 Å and 1 Pb at 2.45 Å"}, "shortest_distances_of_other_pairs_Å": {"Cu–Cu": 2.97, "Pb–Cu": 3.94}, "lowest_mixture_of_other_formulas": [{"formula": "CuF2", "space_group": "P2_1/c", "share_of_atoms": 0.5, "formation_energy_eV_per_atom": -1.878, "structure_is_from": "the Materials Project"}, {"formula": "Pb2CuF6", "space_group": "P2_1/c", "share_of_atoms": 0.5, "formation_energy_eV_per_atom": -2.358, "structure_is_from": "our own calculations"}], "energy_above_that_mixture_meV_per_atom": 26}, "notes_on_the_results": {"notes": ["The crystal's relaxation began in space group P-31m with 9 atoms in the primitive cell, and didn't keep that symmetry.", "Through its 6 F, Pb shares corners with 12 Cu. Through its 6 F, Cu shares edges with 3 Cu, and corners with 6 Pb.", "No other structure of this formula was found to lie lower.", "Occupations of the d shells' natural orbitals, out of 1 for each spin, with U = 3 eV on Cu: Cu, majority 1.00 × 3, 0.99 × 2 and minority 1.00 × 3, 0.99, 0.21.", "The electrons with a U may settle in several states, and this is the lowest that a search found in this cell. The orbitals with a U have less symmetry than the starting structure, and the atoms were free to follow.", "The band gap is indirect, from a point near k = (0.69, 0, −0.18) to a point near k = (0.32, 0, −0.15). The least direct gap lies at a point near k = (0.56, 0, −0.26). Here k is in the reciprocal axes of the conventional cell."]}, "run_times": {"relaxation_and_ground_state": ["The learned potential PET-MAD, first guess at the structure, which DFT may not use (9 atoms): 9 s on 4 vCPUs (AMD EPYC).", "r²SCAN+U single point (9 atoms, 81 k-points, spin-polarised): 26 s on 4 vCPUs (Intel Xeon).", "r²SCAN+U search for the lowest filling of the orbitals, 3 runs (9 atoms, 3×3×3 k-mesh, spin-polarised, light settings): 17 s to 1.7 min each on 4 vCPUs (Intel Xeon), summing to 3.5 min.", "r²SCAN+U single point, 20 runs: from 7 s (9 atoms, 45 k-points, light settings) to 34 s (9 atoms, 81 k-points, spin-polarised) on 4 vCPUs (Intel Xeon), summing to 5.9 min.", "r²SCAN+U single point, 6 runs (spin-polarised): from 6 s (18 atoms, 32 k-points, light settings) to 21 s (9 atoms, 300 k-points) on 16 vCPUs, summing to 68 s.", "r²SCAN+U relaxation (9 atoms, 81 k-points, spin-polarised, 9 steps): 38 s on 4 vCPUs (Intel Xeon).", "r²SCAN+U relaxation (9 atoms, 72 k-points, spin-polarised, 8 steps): 14 s on 16 vCPUs (Intel Xeon).", "r²SCAN+U single point with band energies, 3 runs (9 atoms, 300 k-points, spin-polarised): from 28 s (bands at 34 k-points) to 38 s (bands at 152 k-points) on 16 vCPUs (Intel Xeon), summing to 97 s.", "r²SCAN+U single point with band energies (9 atoms, 45 k-points, bands at 13 k-points, spin-polarised): 27 s on 4 vCPUs (Intel Xeon).", "r²SCAN+U+SOC single point with band energies (9 atoms, 45 k-points, bands at 13 k-points): 50 s on 4 vCPUs (Intel Xeon).", "Together these used 95 vCPU-minutes."]}}